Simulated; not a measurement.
{"formula": "Mn2F7", "space_group": "P-1", "property": "magnetic ordering temperature, exchange couplings and magnons", "method": {"name": "r²SCAN+U+rVV10 (U = 1.7 eV on Mn) fit to collinear orders' energies, with a classical Monte Carlo", "program": "The DFT code and UppASD 6.0.2", "known_error": "On oxides and fluorides with a U it was mostly too low, and came within a quarter of the measured ordering temperature for 7 of 9 in our first test but only 1 of 11 in a second, where it gave 0.1 to 2 times the measured one, and it was far too high for a ferromagnetic iodide."}, "notes": ["The couplings are from the energies of collinear orders, with the relaxed crystal held. 26 runs were made, in cells of up to 36 atoms. The k-meshes have 24 to 48 points.", "The Curie–Weiss temperature is much rougher than an ordering temperature, and can have the wrong sign where couplings compete.", "A coupling's neighbours are the number of such pairs that an atom of its first site has, on average.", "With a U the couplings and magnons may still be too strong. Classical spins order too low, which can hide that in the temperature.", "An element's sites are numbered as they come in the structure.", "The remaining notes are on the crystal's structure and ground state.", "In our tests on five chlorides and bromides, the gap in r²SCAN with a U was up to 1.5 eV too narrow. We have tested no fluoride, whose gap may be several eV too narrow.", "r²SCAN+U+rVV10 can choose the wrong magnetic order, or give one to a crystal that really has none."], "caution": "Some of these results are doubtful; see the notes after them.", "values": {"neel_temperature_K": null, "mean_field_temperature_K": 55, "curie_weiss_temperature_K": 18, "model_keeps_the_order": true, "magnon_bandwidth_meV": 13, "fastest_magnon_speed_km_per_s": 0.93, "mean_spins_with_what_they_induce_μB": {"Mn1": 4.0, "Mn2": 3.0}, "chief_couplings": [{"pair": "Mn1–Mn2", "distance_Å": 2.95, "neighbours": 1, "spins": "opposed", "J_meV": -2.8}, {"pair": "Mn1–Mn2", "distance_Å": 3.13, "neighbours": 1, "spins": "parallel", "J_meV": 9.4}, {"pair": "Mn1–Mn2", "distance_Å": 3.95, "neighbours": 1, "spins": "opposed", "J_meV": 2.6}, {"pair": "Mn1–Mn2", "distance_Å": 4.54, "neighbours": 1, "spins": "opposed", "J_meV": -0.08}, {"pair": "Mn1–Mn1", "distance_Å": 3.41, "neighbours": 1, "spins": "opposed", "J_meV": -7.3}, {"pair": "Mn1–Mn1", "distance_Å": 4.76, "neighbours": 1, "spins": "parallel", "J_meV": 0.28}, {"pair": "Mn1–Mn1", "distance_Å": 5.22, "neighbours": 2, "spins": "opposed", "J_meV": 0.11}, {"pair": "Mn1–Mn1", "distance_Å": 5.43, "neighbours": 1, "spins": "parallel", "J_meV": 0.25}, {"pair": "Mn2–Mn2", "distance_Å": 4.75, "neighbours": 1, "spins": "parallel", "J_meV": 0.26}, {"pair": "Mn2–Mn2", "distance_Å": 4.83, "neighbours": 1, "spins": "opposed", "J_meV": 0.21}, {"pair": "Mn2–Mn2", "distance_Å": 5.1, "neighbours": 1, "spins": "parallel", "J_meV": -0.31}]}, "structure": {"cell": {"a": 5.223, "b": 5.883, "c": 8.281, "alpha": 72.75, "beta": 77.24, "gamma": 85.51}, "sites": [["Mn", "2i", 0.2146, 0.4551, 0.3239], ["Mn", "2i", 0.2796, 0.2954, 0.8119], ["F", "2i", 0.0521, 0.6041, 0.1165], ["F", "2i", 0.1003, 0.1767, 0.3581], ["F", "2i", 0.1685, 0.4051, 0.59], ["F", "2i", 0.1878, 0.0131, 0.8351], ["F", "2i", 0.3625, 0.2364, 0.0098], ["F", "2i", 0.3721, 0.7524, 0.2949], ["F", "2i", 0.4148, 0.609, 0.7472]], "relaxed_in": "r²SCAN+U+rVV10 (U = 1.7 eV on Mn)", "starting_structure": "a calculated one from the Materials Project"}, "ground_state": {"method": "r²SCAN+U+rVV10", "program": "dft", "energy_above_hull_meV_per_atom": 91, "magnetic_order": "antiferromagnetic"}, "notes_on_the_results": {"notes": ["They are fitted to E = −Σ J e·e over pairs of unit vectors, so a positive J favours parallel spins. There are 16 couplings, out to 5.5 Å, which take in those of longer bonds. Of the couplings, 5 are too small to tell from none, and taken as none. The fit misses the energies by 0.04 meV per spin, where those energies span 16 meV per spin.", "All of one atom's couplings add up to: Mn1 +17.3, Mn2 +9.39 meV. In such a sum each counts as positive where it favours this order. In the model, parallel spins lie 3.7 meV per spin above this order, with the structure held.", "This order isn't quite stable in the model, but cooling it in UppASD finds nothing that is lower by a thousandth of its energy.", "In a classical Monte Carlo (UppASD) it orders at 13 K, against 55 K in mean field. In one direction the order has next to no stiffness, so the Monte Carlo's figure depends much on the shape of the sample that was simulated, and isn't given as a value.", "The magnons are from linear spin-wave theory without anisotropy. The long waves' speed in the slowest direction couldn't be settled.", "With the same couplings, quantum spins that all had one S would have mean-field and Curie–Weiss temperatures (S + 1)/S times as large as these classical ones. But the model's moments differ in size, and if the real spins do too, no such factor holds.", "The remaining notes are on the crystal's structure and ground state.", "Another structure of this formula, one from the Materials Project in space group P2_1, lies 65 meV per atom below the crystal."]}, "run_times": {"this_property": ["r²SCAN+U+rVV10 single point, 26 runs (spin-polarised): from 10 s (18 atoms, 48 k-points) to 30 s (36 atoms, 24 k-points) on 16 vCPUs (AMD EPYC), summing to 7.5 min.", "UppASD, classical Heisenberg Monte Carlo temperature scan with the model's ground state and spin waves (8 spins and 32 couplings per cell, supercells of some thousands of spins): 31 s on 16 vCPUs (Intel Xeon).", "Together these used 2.1 vCPU-hours."]}}